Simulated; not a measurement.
{"material": "amorphous Mg₀.₈Ta₀.₂O₁.₃ on Si", "family": "amorphous insulators on silicon, germanium and other cubic channels", "design": {"channel": "Si", "host": "Mg", "guest": "Ta", "share": 0.2, "nitrogen": 0}, "what": "one cell of amorphous Mg₀.₈Ta₀.₂O₁.₃", "formula": "Mg40Ta10O65", "method": "Quenched from the melt with the learned potential PET-MAD, which also gave the vibrations, and relaxed with its cell in r²SCAN (our DFT code). The gap with vibrations is from one snapshot, so its difference from the gap at rest is noisy. A gap is at Γ. It passes over one filled level for every 20 anions, and up to as many empty ones that are spread over fewer than ten atoms. The optical permittivity is from r²SCAN in VASP.", "check_against_measurements": {"summary": "This method failed its check, against internal photoemission from one group on 12 channels and photoemission from seven groups on silicon. Between channels, a change in the insulator's conduction edge over the channel's valence edge was 0.68 eV off (root mean square), where 0.5 was allowed and predicting no change gives 0.70. A change of insulator was 0.69 eV off for electrons, against 0.64, and 0.87 for holes, against 0.92. Without silica, both were about twice as far off as predicting no change. Against internal photoemission, the conduction edges of insulators other than silica lay 0.5 eV too low on silicon, on average, and 0.5 eV too high on germanium. Barriers for holes were 0.7 eV too high on average, and Al₂O₃'s and HfO₂'s on silicon 0.9 to 2.3 eV too high. Nine of the alloy channels weren't compared, SiGe among them. The channel's gap, which the barrier for electrons subtracts, is unchecked, as are the density, the permittivity and the bonds.", "properties": {}}, "caveats": ["By our own rule, a cell is partly crystallised if its cations' strongest Bragg peak is over half a perfect crystal's. Glassy ones have 0.15 to 0.4 of it, and some lie between.", "The hybrid's gaps of these glasses can miss those of real films by about 2 eV either way. Silica's is 9.9 eV against a measured 8.9 (Afanas'ev and Stesmans, 2000)."], "quench_ps": 14.7, "partly_crystallised": false, "density_g_cm3": 4.7, "optical_permittivity_zz": 3.202, "gap_ev": {"r2scan": 4.124, "hse06": 5.141, "dielectric_dependent_pbe0": 6.468, "dielectric_dependent_pbe0_with_vibrations": 6.261}, "cations": {"Mg": {"anions_around": 4.775, "median_bond_angstrom": 2.032}, "Ta": {"anions_around": 5.8, "median_bond_angstrom": 1.971}}, "largest_force_left_ev_angstrom": 0.055, "structure_from_learned_potential": {"lattice_angstrom": [[11.07, 0.0, 0.0], [0.0, 11.07, 0.0], [0.0, 0.0, 11.07]], "sites_fractional": [["O", 0.6681, 0.2935, 0.8576], ["O", 0.7387, 0.1664, 0.1155], ["O", 0.4446, 0.6562, 0.6827], ["O", 0.1167, 0.6296, 0.9624], ["Mg", 0.9791, 0.9299, 0.1126], ["O", 0.2458, 0.792, 0.1619], ["O", 0.0919, 0.4259, 0.8656], ["Mg", 0.8106, 0.9933, 0.7648], ["Mg", 0.5623, 0.4022, 0.9468], ["Mg", 0.239, 0.0603, 0.218], ["O", 0.6178, 0.5539, 0.8609], ["Mg", 0.3443, 0.0556, 0.6599], ["Mg", 0.6868, 0.8723, 0.9853], ["Ta", 0.4661, 0.6574, 0.8457], ["Mg", 0.985, 0.1227, 0.3288], ["O", 0.6482, 0.8972, 0.3655], ["Mg", 0.8514, 0.286, 0.8757], ["Mg", 0.965, 0.7351, 0.8937], ["Mg", 0.068, 0.0207, 0.8526], ["Mg", 0.0536, 0.714, 0.5797], ["O", 0.2004, 0.7077, 0.4716], ["O", 0.7035, 0.6084, 0.6089], ["O", 0.013, 0.5486, 0.4882], ["O", 0.8037, 0.1705, 0.7142], ["Mg", 0.6108, 0.2046, 0.7063], ["Mg", 0.0066, 0.5039, 0.7035], ["O", 0.4274, 0.4269, 0.1895], ["O", 0.3322, 0.9856, 0.0624], ["O", 0.3735, 0.1794, 0.5313], ["O", 0.9289, 0.2779, 0.2673], ["O", 0.7898, 0.7658, 0.8833], ["Mg", 0.4787, 0.2491, 0.2107], ["O", 0.4674, 0.9342, 0.5973], ["Ta", 0.788, 0.3209, 0.1742], ["Ta", 0.1588, 0.2676, 0.7986], ["O", 0.8353, 0.024, 0.3384], ["Mg", 0.2326, 0.5541, 0.8318], ["Mg", 0.2028, 0.7901, 0.9923], ["O", 0.8309, 0.4893, 0.2766], ["O", 0.1681, 0.3877, 0.1016], ["O", 0.1337, 0.0755, 0.4255], ["O", 0.6344, 0.1449, 0.531], ["O", 0.4617, 0.0995, 0.7918], ["O", 0.7105, 0.673, 0.1463], ["Mg", 0.63, 0.157, 0.9657], ["Ta", 0.8694, 0.6445, 0.2082], ["O", 0.5443, 0.8038, 0.8811], ["Ta", 0.0451, 0.4931, 0.0371], ["O", 0.2938, 0.3403, 0.7389], ["O", 0.9349, 0.1282, 0.5225], ["Ta", 0.078, 0.9943, 0.574], ["Mg", 0.1485, 0.7009, 0.2771], ["Mg", 0.5537, 0.9461, 0.7668], ["Ta", 0.688, 0.0059, 0.2311], ["O", 0.9591, 0.6759, 0.7234], ["Mg", 0.6913, 0.4642, 0.7227], ["O", 0.6538, 0.3228, 0.2812], ["O", 0.1745, 0.1078, 0.723], ["O", 0.4833, 0.7227, 0.4557], ["O", 0.5688, 0.926, 0.123], ["Mg", 0.3787, 0.116, 0.9497], ["Mg", 0.3373, 0.366, 0.0294], ["O", 0.8596, 0.4047, 0.7371], ["Mg", 0.4183, 0.596, 0.3357], ["O", 0.2487, 0.5611, 0.3147], ["O", 0.234, 0.2205, 0.9505], ["O", 0.7288, 0.8975, 0.6345], ["O", 0.3102, 0.7201, 0.8752], ["O", 0.0055, 0.183, 0.8916], ["O", 0.3676, 0.4812, 0.5045], ["O", 0.1763, 0.5598, 0.6609], ["Ta", 0.8943, 0.2724, 0.6122], ["O", 0.9228, 0.3578, 0.0377], ["Mg", 0.2608, 0.3952, 0.2567], ["Mg", 0.7685, 0.0364, 0.5115], ["Mg", 0.3482, 0.7951, 0.5498], ["Mg", 0.5943, 0.4854, 0.212], ["O", 0.0672, 0.0766, 0.1683], ["O", 0.5755, 0.3737, 0.6181], ["Mg", 0.7337, 0.6135, 0.9764], ["Mg", 0.7723, 0.549, 0.4528], ["O", 0.0349, 0.5533, 0.2054], ["Mg", 0.8879, 0.8555, 0.3639], ["O", 0.6933, 0.4345, 0.0725], ["Mg", 0.6215, 0.7226, 0.3115], ["O", 0.3949, 0.4966, 0.9164], ["O", 0.4735, 0.7135, 0.2092], ["O", 0.6824, 0.0152, 0.8779], ["Mg", 0.7887, 0.7322, 0.706], ["Mg", 0.241, 0.2134, 0.426], ["O", 0.8014, 0.9273, 0.1192], ["Mg", 0.0692, 0.2218, 0.061], ["O", 0.5646, 0.1121, 0.2855], ["O", 0.9004, 0.6052, 0.0301], ["Ta", 0.4033, 0.8682, 0.1787], ["O", 0.8172, 0.3662, 0.4932], ["O", 0.9842, 0.7837, 0.2302], ["Ta", 0.1999, 0.5297, 0.4887], ["O", 0.2187, 0.9109, 0.6119], ["Mg", 0.6457, 0.3077, 0.4599], ["O", 0.3047, 0.2185, 0.26], ["O", 0.0546, 0.8815, 0.9582], ["O", 0.5993, 0.5424, 0.3766], ["Mg", 0.4035, 0.339, 0.6047], ["Mg", 0.597, 0.8331, 0.5314], ["Mg", 0.9882, 0.4252, 0.3538], ["O", 0.0551, 0.314, 0.6508], ["O", 0.9956, 0.8659, 0.4994], ["O", 0.9763, 0.9708, 0.7151], ["Mg", 0.4897, 0.0629, 0.4473], ["O", 0.1549, 0.3698, 0.4101], ["O", 0.3695, 0.955, 0.3161], ["O", 0.8037, 0.7039, 0.3641], ["O", 0.4807, 0.2437, 0.0261], ["Mg", 0.5316, 0.5702, 0.5476]]}, "structure_after_r2scan": {"lattice_angstrom": [[11.029, 0.021, 0.193], [0.021, 11.027, 0.449], [0.193, 0.449, 11.124]], "sites_fractional": [["O", 0.6707, 0.3007, 0.8621], ["O", 0.7335, 0.1752, 0.1172], ["O", 0.5461, 0.7675, 0.7335], ["O", 0.1195, 0.6201, 0.9287], ["Mg", 0.9885, 0.9281, 0.1109], ["O", 0.2646, 0.7514, 0.1174], ["O", 0.0844, 0.4164, 0.8612], ["Mg", 0.8033, 0.9801, 0.7817], ["Mg", 0.5628, 0.4036, 0.9592], ["Mg", 0.2523, 0.0492, 0.2099], ["O", 0.625, 0.5628, 0.863], ["Mg", 0.3444, 0.0601, 0.6557], ["Mg", 0.6923, 0.8638, 0.0175], ["Ta", 0.4754, 0.6716, 0.8657], ["Mg", 0.9882, 0.1166, 0.3213], ["O", 0.6683, 0.8802, 0.376], ["Mg", 0.8552, 0.2841, 0.8788], ["Mg", 0.9589, 0.7416, 0.8821], ["Mg", 0.0679, 0.0173, 0.8525], ["Mg", 0.0771, 0.7271, 0.5931], ["O", 0.1892, 0.7069, 0.4443], ["O", 0.7068, 0.6063, 0.6131], ["O", 0.0053, 0.539, 0.4782], ["O", 0.8035, 0.169, 0.7262], ["Mg", 0.6139, 0.212, 0.7102], ["Mg", 0.0017, 0.5106, 0.7178], ["O", 0.4271, 0.4133, 0.1611], ["O", 0.3458, 0.9827, 0.0584], ["O", 0.3665, 0.2004, 0.5314], ["O", 0.93, 0.2737, 0.2569], ["O", 0.7826, 0.7841, 0.8824], ["Mg", 0.4785, 0.24, 0.2018], ["O", 0.4435, 0.956, 0.5553], ["Ta", 0.7826, 0.3273, 0.1758], ["Ta", 0.1585, 0.2621, 0.8014], ["O", 0.8329, 0.0304, 0.3424], ["Mg", 0.2457, 0.5412, 0.8059], ["Mg", 0.2062, 0.7696, 0.9577], ["O", 0.8336, 0.4837, 0.2603], ["O", 0.1653, 0.3846, 0.0958], ["O", 0.131, 0.0725, 0.4284], ["O", 0.6418, 0.1734, 0.5333], ["O", 0.4666, 0.0971, 0.7755], ["O", 0.7256, 0.6971, 0.1393], ["Mg", 0.6335, 0.153, 0.9728], ["Ta", 0.8763, 0.6459, 0.205], ["O", 0.5055, 0.77, 0.9872], ["Ta", 0.0434, 0.492, 0.0261], ["O", 0.2908, 0.3563, 0.7475], ["O", 0.9301, 0.1293, 0.5245], ["Ta", 0.0561, 0.9838, 0.5693], ["Mg", 0.1552, 0.6949, 0.2545], ["Mg", 0.5637, 0.9449, 0.7686], ["Ta", 0.689, 0.0051, 0.2401], ["O", 0.9445, 0.6802, 0.7188], ["Mg", 0.6904, 0.4592, 0.7365], ["O", 0.6465, 0.3208, 0.2822], ["O", 0.1926, 0.101, 0.7438], ["O", 0.4785, 0.7191, 0.4777], ["O", 0.5747, 0.9227, 0.1449], ["Mg", 0.3817, 0.1145, 0.9363], ["Mg", 0.334, 0.3564, 0.0184], ["O", 0.8614, 0.4027, 0.729], ["Mg", 0.4134, 0.603, 0.3687], ["O", 0.2586, 0.5558, 0.3103], ["O", 0.2338, 0.2175, 0.9549], ["O", 0.7134, 0.9188, 0.6429], ["O", 0.3157, 0.7157, 0.8266], ["O", 0.0067, 0.1771, 0.8989], ["O", 0.3552, 0.4947, 0.5203], ["O", 0.1613, 0.5673, 0.6501], ["Ta", 0.8964, 0.2702, 0.6147], ["O", 0.9163, 0.3635, 0.0292], ["Mg", 0.2633, 0.3968, 0.2443], ["Mg", 0.7644, 0.0484, 0.5134], ["Mg", 0.3311, 0.8369, 0.4786], ["Mg", 0.5709, 0.4937, 0.2135], ["O", 0.0762, 0.0667, 0.1698], ["O", 0.5705, 0.3862, 0.6297], ["Mg", 0.734, 0.6155, 0.9839], ["Mg", 0.8263, 0.5587, 0.4936], ["O", 0.043, 0.5558, 0.1915], ["Mg", 0.8707, 0.8501, 0.3648], ["O", 0.6871, 0.45, 0.0768], ["Mg", 0.6279, 0.7123, 0.329], ["O", 0.4006, 0.5006, 0.9065], ["O", 0.4869, 0.6922, 0.2256], ["O", 0.6676, 0.0057, 0.8942], ["Mg", 0.7625, 0.7348, 0.7139], ["Mg", 0.2366, 0.2114, 0.4223], ["O", 0.8097, 0.9399, 0.1273], ["Mg", 0.0707, 0.2184, 0.063], ["O", 0.5578, 0.1022, 0.294], ["O", 0.9054, 0.6119, 0.0229], ["Ta", 0.4075, 0.8383, 0.1546], ["O", 0.8264, 0.3717, 0.49], ["O", 0.9889, 0.7827, 0.2314], ["Ta", 0.1862, 0.5279, 0.4782], ["O", 0.1904, 0.8852, 0.6048], ["Mg", 0.6482, 0.3476, 0.4566], ["O", 0.305, 0.209, 0.2583], ["O", 0.0577, 0.8709, 0.9567], ["O", 0.5858, 0.5237, 0.3863], ["Mg", 0.3989, 0.345, 0.6106], ["Mg", 0.5765, 0.8384, 0.55], ["Mg", 0.9832, 0.4135, 0.346], ["O", 0.0589, 0.298, 0.6523], ["O", 0.9714, 0.8638, 0.5031], ["O", 0.9719, 0.9708, 0.7243], ["Mg", 0.4999, 0.1045, 0.4617], ["O", 0.1518, 0.3683, 0.403], ["O", 0.3371, 0.8981, 0.2955], ["O", 0.8085, 0.6854, 0.3631], ["O", 0.4794, 0.2338, 0.0176], ["Mg", 0.5441, 0.5635, 0.5542]]}, "run_times": ["r²SCAN and HSE06 on the channel's crystal in our DFT code (8 atoms): 26 s on 16 vCPUs (Intel Xeon).", "melt, quench and vibrations of the glass with PET-MAD, 6 runs (115 atoms): 1,229 to 3,295 s each on 4 vCPUs (AMD EPYC, Intel Xeon).", "r²SCAN relaxation of the glass in our DFT code, 6 runs (115 atoms): 214 to 335 s each on 16 vCPUs (AMD EPYC, Intel Xeon).", "levels of the glass in our DFT code, once with HSE06 and twice with dielectric-dependent PBE0, 6 runs (115 atoms): 270 to 458 s each on 16 vCPUs (AMD EPYC, Intel Xeon).", "melt and quench of the insulator on the channel with PET-MAD, 10 runs (242 atoms): 735 to 1,507 s each on 16 vCPUs (AMD EPYC, Intel Xeon).", "r²SCAN relaxation of the stack in our DFT code, 10 runs (242 atoms): 134 to 417 s each on 16 vCPUs (AMD EPYC, Intel Xeon)."]}